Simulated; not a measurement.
{"formula": "LuTaO4", "space_group": "P2_1/c", "property": "band gap", "method": {"name": "HSE06, without phonons or spin–orbit coupling, but for the values that name the coupling", "program": "dft"}, "notes": ["HSE06's band edges were sought on its k-mesh, at points where the ground state's bands lie at or near their edges, and where its own levels pointed to a narrower gap. So a place that symmetry doesn't fix is usually taken from those bands, and is only rough.", "The change that spin–orbit coupling makes to the gap is from HSE06 made self-consistent with it.", "Coordinates of k are in the reciprocal axes of the conventional cell."], "values": {"band_gap_eV": 5.37, "gap_type": "indirect", "valence_top_at": "zone-boundary point k = (0.5, 0, 0)", "conduction_bottom_at": "zone-boundary point k = (0.5, 0.5, 0)", "least_direct_gap_eV": 5.48, "least_direct_gap_at": "near k = (0, 0.2, 0)", "band_gap_with_spin_orbit_eV": 5.32, "least_direct_gap_with_spin_orbit_eV": 5.41}, "structure": {"cell": {"a": 7.481, "b": 5.239, "c": 7.486, "beta": 98.03}, "sites": [["Lu", "4e", 0.1474, 0.2227, 0.383], ["Ta", "4e", 0.3355, 0.731, 0.1816], ["O", "4e", 0.1066, 0.5199, 0.1744], ["O", "4e", 0.18, 0.0129, 0.1135], ["O", "4e", 0.3293, 0.619, 0.9339], ["O", "4e", 0.4306, 0.0991, 0.8107]], "relaxed_in": "r²SCAN", "starting_structure": "a guess, made by putting other elements into another crystal's structure, and relaxing or resizing it with learned potentials"}, "ground_state": {"method": "r²SCAN", "program": "dft", "energy_above_hull_meV_per_atom": 20, "band_gap_eV": 4.2, "band_gap_with_spin_orbit_eV": 4.06, "magnetic_order": "none"}, "notes_on_the_results": {"notes": ["The remaining notes are on the crystal's structure and ground state.", "The crystal lies 20 meV per atom above another structure of this formula, one from the Materials Project in space group P2/c."], "on_the_method": {"known_error": "In our tests on 35 oxides of early transition metals to which it gave over 4 eV, HSE06's gap was always wider than the measured one, mostly an edge of absorption, by 1.0 eV on average."}}, "run_times": {"this_property": ["HSE06 single point with band energies, 2 runs (24 atoms): 29 s (18 k-points, bands at 5 k-points) and 34 s (16 k-points, bands at 4 k-points) on 16 vCPUs (AMD EPYC).", "HSE06+SOC single point with band energies (24 atoms, 18 k-points, bands at 5 k-points): 5.2 min on 16 vCPUs (AMD EPYC).", "Together these used 1.7 vCPU-hours."]}}